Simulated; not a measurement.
{"formula": "LaSc3Co", "space_group": "Pm-3m", "property": "magnetic ground state among collinear orders", "method": {"name": "r²SCAN", "program": "dft", "known_error": "On metals of V to Ni other than oxides and halides in our tests, it told rightly whether a magnet has a net moment or is an antiferromagnet in 82 of 96, made strong magnets' net moments 14% too large on average, and gave moments to 13 of 22 that have no magnetic order. Its competing phases and elements may have used any of our builds. Put on one zero, their energies agreed within 0.13 meV per atom in nine of ten, but about one magnetic run in fifty ended in another state."}, "notes": ["r²SCAN puts the magnetic metals Cr, Fe and Co too low in energy beside many of their compounds, so one that has been made can seem unstable, most of all where that element is among its competing phases."], "structure": {"cell": {"a": 4.975}, "sites": [["La", "1a", 0, 0, 0], ["Sc", "3c", 0, 0.5, 0.5], ["Co", "1b", 0.5, 0.5, 0.5]], "relaxed_in": "r²SCAN", "starting_structure": "a calculated one from the Alexandria database"}, "values": {"magnetic_order": "none", "kind_of_order_is_decided_in_this_method": true, "net_moment_μB_per_formula_unit": 0.0}, "ground_state": {"method": "r²SCAN", "program": "dft", "energy_above_hull_meV_per_atom": 53}, "notes_on_the_results": {"notes": ["No lower state came from starting with parallel or opposed spins."]}}